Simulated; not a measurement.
{"formula": "Bi2(SO4)3", "space_group": "P2_1/c", "property": "orbital make-up of the electronic states", "method": {"name": "r²SCAN, with Löwdin's projections of the states", "program": "our DFT code", "known_error": "In our tests on 61 crystals, our DFT code and VASP agreed within 0.05 eV on a centre and 1 point on a share nine times in ten, but another choice of orbitals often changes a share by 10 to 60% of itself, and typically moves a centre by 0.1 eV, or by 0.3 for an early metal's d and 0.7 for a metal's p."}, "notes": ["Our DFT code projects the states on free atoms' orbitals, made orthogonal by Löwdin's method, and our own script averages over energy, so counts and shares are approximate.", "A shell's centre is the mean energy of the middle 80% of its filled states, over all its element's atoms, and its marks are the means around their 10% and 90% points. Its count includes its share of the bonds, so a formally empty shell has one too.", "What a shell has below the lowest energy that is counted, as in the 2s bands of N, O and F, is left out, so its count can be short.", "Energies are from the valence-band top, and states are counted down to −12 eV, or −17 for Bi 6s. A shell may have gaps between its marks, so its centre is a mean and needn't be a level. Weight in a distant band can pull a mark far out, and the centre too.", "The shares of the highest filled and the lowest empty state are means over any states that are degenerate with them. Those within 0.3 eV can differ, since a flatter band nearby can outweigh that state.", "The rest of the states lies in shells that aren't named, such as most elements' outer s, or in no orbital, as between the atoms.", "These states are calculated without spin–orbit coupling, which would split Bi 6p.", "The remaining notes are on the crystal's structure and ground state.", "With spin–orbit coupling a gap in r²SCAN is usually too narrow, so it needn't be nearer the real one than the gap without."], "caution": "The crystal's structure or ground state is in some doubt; see the notes after the results.", "values": {"filled_shells": {"Bi 6s": {"electrons_per_atom": 1.9, "centre_eV": -8.01, "lower_mark_eV": -11.3, "upper_mark_eV": -1.1}, "Bi 6p": {"electrons_per_atom": 1.1, "centre_eV": -5.42, "lower_mark_eV": -9.0, "upper_mark_eV": -1.7}, "S 3p": {"electrons_per_atom": 1.2, "centre_eV": -6.21, "lower_mark_eV": -7.5, "upper_mark_eV": -3.6}, "O 2p": {"electrons_per_atom": 4.9, "centre_eV": -3.02, "lower_mark_eV": -7.3, "upper_mark_eV": -0.6}}, "shares_within_0.3_eV_of_the_valence_band_top_percent": {"O 2p": 88, "Bi 6s": 9, "Bi 6p": 1, "the rest": 2}, "shares_within_0.3_eV_of_the_conduction_band_bottom_percent": {"Bi 6p": 70, "O 2p": 11, "S 3p": 3, "the rest": 16}, "shares_of_the_highest_filled_state_percent": {"O 2p": 87, "Bi 6s": 10, "Bi 6p": 1, "the rest": 2}, "shares_of_the_lowest_empty_state_percent": {"Bi 6p": 70, "O 2p": 10, "S 3p": 3, "the rest": 17}}, "structure": {"cell": {"a": 8.811, "b": 9.437, "c": 14.479, "beta": 121.81}, "sites": [["Bi", "4e", 0.1481, 0.0274, 0.3824], ["Bi", "4e", 0.3449, 0.0406, 0.117], ["S", "4e", 0.0237, 0.6352, 0.6304], ["S", "4e", 0.2542, 0.1059, 0.6612], ["S", "4e", 0.4472, 0.7596, 0.9916], ["O", "4e", 0.0404, 0.7278, 0.1845], ["O", "4e", 0.127, 0.5251, 0.7158], ["O", "4e", 0.123, 0.0778, 0.6939], ["O", "4e", 0.0984, 0.6406, 0.5606], ["O", "4e", 0.1681, 0.0949, 0.9336], ["O", "4e", 0.161, 0.0997, 0.5411], ["O", "4e", 0.2633, 0.7052, 0.9425], ["O", "4e", 0.3282, 0.2517, 0.2004], ["O", "4e", 0.3971, -0.0018, 0.7087], ["O", "4e", 0.4249, 0.146, 0.4452], ["O", "4e", 0.4721, 0.6919, 0.4026], ["O", "4e", 0.4769, 0.6201, 0.5647]], "relaxed_in": "r²SCAN", "starting_structure": "a calculated one from the Alexandria database"}, "ground_state": {"method": "r²SCAN", "program": "our DFT code", "energy_above_hull_meV_per_atom": 20, "magnetic_order": "none"}, "notes_on_the_results": {"notes": ["The remaining notes are on the crystal's structure and ground state.", "The crystal's relaxation moved far from the starting structure.", "The crystal lies 20 meV per atom above another structure of this formula, one from the Materials Project in space group C2/c.", "The ground state's band edges weren't searched for again with spin–orbit coupling, so its gap with that may be too wide.", "Without spin–orbit coupling, a wide gap in r²SCAN of an oxide of Bi is typically within about 10% of the measured edge of absorption."]}, "run_times": {"this_property": ["Our DFT code, r²SCAN single point with density of states (68 atoms, 3×3×3 k-mesh, 210-point k-mesh for the density of states): 5.5 min on 16 vCPUs (AMD EPYC)."]}}